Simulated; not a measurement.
{"formula": "Mg6Rh2Pd", "space_group": "P-3m1", "property": "orbital make-up of the electronic states", "method": {"name": "r²SCAN, with Löwdin's projections of the states", "program": "our DFT code", "known_error": "In our tests on 61 crystals, our DFT code and VASP agreed within 0.05 eV on a centre and 1 point on a share nine times in ten, but another choice of orbitals often changes a share by 10 to 60% of itself, and typically moves a centre by 0.1 eV, or by 0.3 for an early metal's d and 0.7 for a metal's p."}, "notes": ["Our DFT code projects the states on free atoms' orbitals, made orthogonal by Löwdin's method, and our own script averages over energy, so counts and shares are approximate.", "A shell's centre is the mean energy of the middle 80% of its filled states, over all its element's atoms, and its marks are the means around their 10% and 90% points. Its count includes its share of the bonds, so a formally empty shell has one too.", "Energies are from the Fermi level, and states are counted down to −12 eV. A shell may have gaps between its marks, so its centre is a mean and needn't be a level. Weight in a distant band can pull a mark far out, and the centre too.", "Densities of states are of both spins, and are converged to about 5%, except beside narrow peaks and in dips. Those at the Fermi level are averaged over about 0.1 eV, so beside a steep edge they take in its tail."], "caution": "Some of these results are doubtful; see the notes after them.", "values": {"filled_shells": {"Rh 4d": {"electrons_per_atom": 9.0, "centre_eV": -2.11, "lower_mark_eV": -3.5, "upper_mark_eV": -1.3}, "Pd 4d": {"electrons_per_atom": 9.7, "centre_eV": -3.44, "lower_mark_eV": -4.3, "upper_mark_eV": -2.1}}, "states_at_the_fermi_level_per_eV_per_atom": 0.24, "mean_states_per_eV_per_atom_in_ranges_from_the_fermi_level": {"−1.5 to 0 eV": 0.43, "−0.3 to 0 eV": 0.25, "0 to 0.3 eV": 0.34, "0 to 1.5 eV": 0.35}, "shares_at_the_fermi_level_percent": {"Rh 4d": 22, "Pd 4d": 3, "the rest": 75}, "states_at_the_fermi_level_per_eV_per_atom_of_its_element": {"Rh 4d": 0.24, "Pd 4d": 0.066}}, "structure": {"cell": {"a": 4.525, "c": 8.486}, "sites": [["Mg", "2c", 0, 0, 0.2999], ["Mg", "2d", "1/3", "2/3", 0.0935], ["Mg", "2d", "1/3", "2/3", 0.4366], ["Rh", "2d", "1/3", "2/3", 0.7613], ["Pd", "1a", 0, 0, 0]], "relaxed_in": "r²SCAN", "starting_structure": "a calculated one from the Alexandria database"}, "ground_state": {"method": "r²SCAN", "program": "our DFT code", "energy_above_hull_meV_per_atom": 26, "magnetic_order": "none"}, "notes_on_the_results": {"notes": ["Within 1.5 eV of the Fermi level the density of states, per eV and atom and averaged over about 0.1 eV, is highest (1.16) at −1.45 eV. It stays above half of that from −2.63 to −1.27 eV, which reaches beyond those 1.5 eV. Within 1.5 eV of the Fermi level it is lowest (0.24) at −0.05 eV.", "The rest of the states lies in shells that aren't named, such as most elements' outer s, or in no orbital, as between the atoms. At the Fermi level it is so large that the named shells are a poor description. Most metals' empty p shells aren't projected on, so their neighbours' counts and shares take in part of that weight."]}, "run_times": {"this_property": ["Our DFT code, r²SCAN single point with density of states (9 atoms, 405 k-points, 2,312-point k-mesh for the density of states): 15 s on 16 vCPUs (AMD EPYC)."]}}